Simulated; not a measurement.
{"formula": "CoPdO2", "space_group": "R-3m", "property": "relaxed structure and ground state", "method": {"name": "rev-vdW-DF2", "program": "VASP 6.6.1", "in_general": "The crystal is relaxed with density functional theory in VASP, a plane-wave PAW code, using rev-vdW-DF2, a nonlocal van der Waals functional, with spin. DFT starts from a learned potential's guess (PET-MAD or PET-OMat) where that lies near the starting structure, and from the starting structure too where the guess goes far. A few collinear magnetic orders are tried wherever a moment survives, and the relaxation keeps the starting symmetry unless such an order lowers it. All this is at 0 K, for perfectly ordered crystals, without zero-point energy, spin–orbit coupling or a Hubbard U. VASP gives the energies, forces and stresses, and our own optimiser moves the atoms and the cell, with the stress corrected for the finite cutoff."}, "values": {"volume_Å3_per_atom": 10.34, "density_g_per_cm3": 7.92, "formation_energy_eV_per_atom": -0.989, "band_gap_eV": 0.0, "magnetic_order": "none"}, "structure": {"cell": {"a": 2.838, "c": 17.782}, "sites": [["Co", "3a", 0, 0, 0], ["Pd", "3b", 0, 0, 0.5], ["O", "6c", 0, 0, 0.3874]], "relaxed_in": "rev-vdW-DF2", "starting_structure": "a calculated one from the Materials Project", "before_relaxation": {"space_group": "R-3m", "cell": {"a": 2.863, "c": 17.873}, "sites": [["Co", "3a", 0, 0, 0], ["Pd", "3b", 0, 0, 0.5], ["O", "6c", 0, 0, 0.3875]]}}, "notes_on_the_results": {"notes": ["Relaxed CoPdO₂: space group R-3m, 4 atoms in the primitive cell, 10.34 Å³ per atom, 7.92 g/cm³", "Neighbours: Co has 6 O at 1.90 Å [CoO₆ octahedron, angles 83 to 97°]. Pd has 2 O at 2.00 Å (180° apart) and 6 Pd at 2.84 Å. O has 3 Co at 1.90 Å and 1 Pd at 2.00 Å. The shortest Co–Co distance is 2.84 Å and Co–Pd 3.39 Å.", "Formation energy: −0.989 eV per atom, from ferromagnetic hcp Co (space group P6_3/mmc), fcc Pd (space group Fm-3m, ferromagnetic in rev-vdW-DF2, unlike the real metal) and O₂ molecules.", "Magnetism: no moments. No lower state came from starting with parallel or opposed spins.", "Band gap (rev-vdW-DF2): none, so it is a metal. The density of states at the Fermi level, averaged over about 0.1 eV, is 0.16 per eV per atom."]}, "run_times": {"this_calculation": ["VASP, rev-vdW-DF2 single point, 15 runs (light settings): from 19 s (4 atoms, 392 k-points) to 2.5 min (8 atoms, 196 k-points, spin-polarised) on 16 vCPUs, summing to 15 min.", "The learned potential PET-OMat, finite-difference Hessian to precondition DFT's relaxation, 2 runs (4 atoms): 11 to 12 s each on 4 vCPUs (AMD EPYC).", "VASP, rev-vdW-DF2 relaxation, 2 runs (4 atoms, 3 steps): 88 s (578 k-points) and 4.1 min (2,700 k-points) on 16 vCPUs.", "VASP, rev-vdW-DF2 single point with band energies (4 atoms, 1,323 k-points, bands at 267 k-points): 75 s on 16 vCPUs (AMD EPYC).", "Together these used 5.9 vCPU-hours."]}}